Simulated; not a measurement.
{"formula": "CaHfS3", "space_group": "Pnma", "property": "point defect", "of": {"defect": "interstitial H"}, "method": {"name": "HSE06 supercell at one k-point, with the atoms held where r²SCAN left them after a search in PBEsol, and corrected for its size", "program": "VASP 6.6.1, with our DFT code for the band gap and the permittivities, and pydefect 0.10.1 for the correction", "known_error": "Hydrogen's levels were 0.09 eV from measured ones on average in eight semiconductors."}, "notes": ["Charges from +1 to −1 were calculated, in a supercell of 60 atoms whose images lie 9.6 Å apart. There, at one mean-value k-point, away from Γ, VASP relaxed twelve defect structures with PBEsol, and then, with r²SCAN, the best at each charge that the defect held. A relaxation stops, often at its first step in the second functional, once it is predicted to gain under 4 meV more in the first or 8 meV in the second, and that gain is counted. One that runs out of steps may have up to 50 meV left. The size correction (after Kumagai and Oba) uses a static permittivity of 32 to 34 by axis.", "Only its likeliest places were calculated, so a lower one may have been missed. Only the nearest neighbours are listed, so longer bonds may be left out.", "The remaining notes are on the crystal's structure and ground state.", "The gap in r²SCAN is typically 20 to 30% too narrow, by our tests."], "values": {"host_band_gap_eV": 2.34, "stable_charges": [1, -1], "transition_levels": [{"charges": "+1/-1", "above_valence_band_eV": 2.06, "below_conduction_band_eV": 0.28}]}, "structure": {"cell": {"a": 6.999, "b": 9.562, "c": 6.533}, "sites": [["Ca", "4c", 0.0908, 0.25, 0.4681], ["Hf", "4a", 0, 0, 0], ["S", "4c", 0.4672, 0.25, 0.622], ["S", "8d", 0.1911, 0.5616, 0.6841]], "relaxed_in": "r²SCAN", "starting_structure": "a calculated one from the Materials Project"}, "ground_state": {"method": "r²SCAN", "program": "our DFT code", "energy_above_hull_meV_per_atom": 30, "magnetic_order": "none"}, "notes_on_the_results": {"notes": ["VASP then ran HSE06 on two of the defect's structures and on the perfect cell, with the atoms held. Those are the states that were stable in r²SCAN or might become so, and the hybrid hasn't tested any other charge. The valence-band top is the perfect cell's highest level, moved by r²SCAN's step from its k-point to the true top, and the gap of 2.3 eV is HSE06's by our DFT code. These values leave out spin–orbit coupling, which narrows the ground state's gap by 0.06 eV.", "As the Fermi level rises through the gap, the defect's charge goes from +1 to −1. (+1/−1) lies 2.06 eV above the valence-band top and 0.28 eV below the conduction-band bottom. It takes more than one electron at once (negative U), and there the charge 0 lies 0.27 eV higher by a hydrogen-like estimate.", "Counting from the valence-band top, the study from r²SCAN's energies, in the same gap, has (+1/−1) at 2.01 eV.", "At a charge of +1, it has 1 S at 1.34 Å. At a charge of −1, it has 1 Hf at 1.81 Å and 1 Ca at 2.08 Å."]}, "run_times": {"this_property": ["Our DFT code, r²SCAN single point (20 atoms, 24 k-points): 15 s on 4 vCPUs (AMD EPYC).", "Our DFT code, HSE06 single point with band energies (20 atoms, 24 k-points, bands at 4 k-points): 3.3 min on 16 vCPUs (AMD EPYC).", "Our DFT code, r²SCAN single point with band energies (20 atoms, 54 k-points, bands at 4 k-points): 21 s on 4 vCPUs (AMD EPYC).", "Our DFT code, r²SCAN DFPT Γ-point phonons, permittivity and Born charges with their ground state (20 atoms, 36 k-points, further k-points of its own for the field's response): 2.5 min on 16 vCPUs (AMD EPYC).", "pydefect, finite-size charge corrections, 15 runs: 2 to 3 s each on 4 vCPUs (AMD EPYC), summing to 40 s.", "Its runs, timed or not, include those on the perfect crystal, and the semilocal search for the defect's structures."]}}